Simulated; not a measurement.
{"formula": "PdAuZn2", "space_group": "Fm-3m", "property": "orbital make-up of the electronic states", "method": {"name": "r²SCAN, with Löwdin's projections of the states", "program": "our DFT code", "known_error": "In our tests on 61 crystals, our DFT code and VASP agreed within 0.05 eV on a centre and 1 point on a share nine times in ten, but another choice of orbitals often changes a share by 10 to 60% of itself, and typically moves a centre by 0.1 eV, or by 0.3 for an early metal's d and 0.7 for a metal's p."}, "notes": ["Our DFT code projects the states on free atoms' orbitals, made orthogonal by Löwdin's method, and our own script averages over energy, so counts and shares are approximate.", "A shell's centre is the mean energy of the middle 80% of its filled states, over all its element's atoms, and its marks are the means around their 10% and 90% points. Its count includes its share of the bonds, so a formally empty shell has one too.", "In our tests against measurement (in arXiv:1505.05245 and arXiv:2007.11150), r²SCAN put the d states of Zn and Cd 1.6 to 3.2 eV too high.", "Energies are from the Fermi level, and states are counted down to −12 eV, or −17 for Zn 3d. A shell may have gaps between its marks, so its centre is a mean and needn't be a level. Weight in a distant band can pull a mark far out, and the centre too.", "Densities of states are of both spins, and are converged to about 5%, except beside narrow peaks and in dips. Those at the Fermi level are averaged over about 0.1 eV, so beside a steep edge they take in its tail.", "These states are calculated without spin–orbit coupling, which would split Au 5d."], "caution": "Some of these results are doubtful; see the notes after them.", "values": {"filled_shells": {"Pd 4d": {"electrons_per_atom": 9.6, "centre_eV": -3.13, "lower_mark_eV": -5.6, "upper_mark_eV": -1.9}, "Au 5d": {"electrons_per_atom": 9.8, "centre_eV": -5.27, "lower_mark_eV": -7.3, "upper_mark_eV": -3.4}, "Zn 3d": {"electrons_per_atom": 10.0, "centre_eV": -7.7, "lower_mark_eV": -8.1, "upper_mark_eV": -6.6}}, "states_at_the_fermi_level_per_eV_per_atom": 0.29, "mean_states_per_eV_per_atom_in_ranges_from_the_fermi_level": {"−1.5 to 0 eV": 0.32, "−0.3 to 0 eV": 0.31, "0 to 0.3 eV": 0.28, "0 to 1.5 eV": 0.25}, "shares_at_the_fermi_level_percent": {"Pd 4d": 18, "Au 5d": 6, "Zn 3d": 1, "the rest": 75}, "states_at_the_fermi_level_per_eV_per_atom_of_its_element": {"Pd 4d": 0.21, "Au 5d": 0.069, "Zn 3d": 0.007}}, "structure": {"cell": {"a": 6.176}, "sites": [["Pd", "4a", 0, 0, 0], ["Au", "4b", 0.5, 0.5, 0.5], ["Zn", "8c", 0.25, 0.25, 0.25]], "relaxed_in": "r²SCAN", "starting_structure": "a calculated one from the Alexandria database"}, "ground_state": {"method": "r²SCAN", "program": "our DFT code", "energy_above_hull_meV_per_atom": 9, "magnetic_order": "none"}, "notes_on_the_results": {"notes": ["Within 1.5 eV of the Fermi level the density of states, per eV and atom and averaged over about 0.1 eV, is highest (0.45) at −0.95 eV. It stays above half of that from −1.18 to +1.18 eV. Within 1.5 eV of the Fermi level it is lowest (0.15) at −1.35 eV.", "The rest of the states lies in shells that aren't named, such as most elements' outer s, or in no orbital, as between the atoms. At the Fermi level it is so large that the named shells are a poor description. Most metals' empty p shells aren't projected on, so their neighbours' counts and shares take in part of that weight.", "The remaining notes are on the crystal's structure and ground state.", "The crystal's relaxation moved far from the starting structure.", "The crystal's relaxation began in space group I4/mmm with 4 atoms in the primitive cell, and ended within 0.03 Å of the higher symmetry of space group Fm-3m."]}, "run_times": {"this_property": ["Our DFT code, r²SCAN single point with density of states (4 atoms, 12×12×12 k-mesh, 21×21×21 k-mesh for the density of states): 59 s on 4 vCPUs (Intel Xeon)."]}}